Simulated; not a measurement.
{"molecule": "GeF2(NH2)", "what": "The cross section and rate for the ionisation of amidodifluorogermanium by electrons, with its polarisability, in the gas", "formula": "H2F2GeN", "ligands": {"NH2": "amido"}, "about": "Each species is calculated as one molecule in vacuum, in its lowest form found. Molecules are chosen to fill series, and some have never been made.", "series": ["The ions of MF2(NH2), in the gas", "The ions of Ge(NH2)X2, in the gas", "The ions of GeF2X, in the gas", "The ions of GeFₙ(NH2), in the gas", "The ions of GeF₃₋ₙ(NH2)ₙ, in the gas", "The ions of GeF2(NH2)ₙ, in the gas"], "method": {"structure": "The lowest form found of the neutral, a doublet, from starts that the learned potential OrbMol-v2 proposed. It was relaxed in ωB97X-D3(BJ), in PySCF.", "cross_section": "The binary-encounter-Bethe (BEB) model of Kim and Rudd (Phys. Rev. A 50, 3954), a formula with no fitted constant, on the binding and kinetic energies of Hartree–Fock orbitals from PySCF 2.15.1. Those are in def2-TZVP. The level with the largest share (96%) of the orbital that ωB97X-D3(BJ)'s ion lacks is moved to ωB97M-V's vertical ionisation energy, as is any that lies above that, and the others keep Hartree–Fock's energies, which are often too deep. The rates depend strongly on those levels, so they're rougher than the peak. It's the total over all the ions that a collision gives, but leaves out excitation followed by autoionisation. Orbitals of like energies are listed together. Atoms beyond Ne have that basis uncontracted, and SBKJC core potentials, after Huo and Kim (Chem. Phys. Lett. 319, 576). Ionisation from those cores is left out.", "on_G₀W₀'s_levels": "The same sum, on ωB97X-D3(BJ)'s orbitals in that basis, with their binding energies from PySCF's G₀W₀ (density-fitted, by analytic continuation), and with no level moved. Each estimates a band of the photoelectron spectrum, without spin–orbit coupling, though beyond about 20 eV a real band often breaks up into satellites. Levels that DFT puts deeper than 40 eV only keep DFT's energies, and are marked so. A level's make-up is Löwdin's, in the free atoms' orbitals. Each spin has levels of its own, which only roughly stand for the ion's multiplets.", "dipole_and_polarisability": "ωB97M-V without its VV10 term, in PySCF, with all electrons in x2c-TZVPPall and diffuse functions. The polarisability is the electronic part alone, from the dipole in small static fields."}, "checks_against_measurements": ["On 13 measured peak cross sections of main-group molecules (etchants, CO2 and halides of Si, Ga, Ge and Sn), BEB on Hartree–Fock's levels is off by a mean of 1.54 Å² (20.6%), and it misses the limits that were set beforehand (20% in values, 50% in their differences, and 85% of those with the right sign). Its mean signed error is -9.8%, and its largest is 3.71 Å². Its differences between related molecules are 38% off, and 10 of the 11 that are clearly not zero have the right sign. On those 13, BEB on G₀W₀'s levels is off by 22.7%, and misses the limits too. On 7 more (alcohols, oxides of nitrogen and C2H2), which are too few to judge, the two are off by 12.5% and 20.6%, or 16.1% and 19.5% with a rough value for SiMe4.", "The rates, and the cross sections away from the peak, aren't checked.", "On 240 measured photoelectron bands up to 20 eV, of 50 small closed-shell molecules with no metal (matched in order), G₀W₀ is off by a mean of 0.24 eV (1.6%) and at most 1.0 eV, which passes the limit of 3% that was set beforehand. On 58 measured first bands of closed shells, many with heavy atoms, G₀W₀ is off by a mean of 0.15 eV (1.3%) and at most 0.5 eV, which passes the limit of 3% that was set beforehand. Radicals' aren't checked.", "On 16 measured polarisabilities (of hydrides, halides, three metallocenes and OsO4), ωB97M-V is off by a mean of 0.31 Å³ (3.6%), which passes the limit of 6% that was set beforehand, as do its trends. It had no case like this one, so this counts as unchecked."], "vertical_ionisation_energy_eV": {"ωB97M-V": 9.65, "PBE0-D3(BJ)": 9.63, "r²SCAN-D4": 9.57, "B2GP-PLYP-D3(BJ)": 9.56, "CCSD(T)": 9.5}, "Hartree–Fock_orbitals_[binding_eV,kinetic_eV,electrons]": [[10.8, 35.6, 1, "moved to the ionisation energy"], [12.0, 37.5, 1], [13.6, 41.3, 1], [15.6, 56.9, 1], [16.3, 63.3, 1], [16.7, 84.4, 3], [17.2, 79.9, 2], [17.6, 73.0, 3], [18.1, 68.2, 2], [18.8, 40.5, 1], [19.0, 46.0, 1], [20.5, 54.3, 1], [21.4, 51.2, 1], [31.3, 47.7, 1], [32.2, 49.6, 1], [42.1, 103.3, 4], [424.2, 601.9, 2], [714.8, 1013.4, 4]], "BEB_cross_section_Å²": {"10 eV": 0.0229, "12 eV": 0.162, "15 eV": 0.507, "20 eV": 1.47, "30 eV": 3.64, "50 eV": 5.81, "70 eV": 6.59, "100 eV": 6.81, "200 eV": 5.91, "500 eV": 3.73, "1000 eV": 2.33}, "its_peak": {"eV": 96, "Å²": 6.82}, "BEB_rate_coefficient_for_Maxwellian_electrons_m³_per_s": {"kT = 2 eV": {"value": 9.3e-17, "with_the_methods'_highest_and_lowest_ionisation_energies": [9.3e-17, 1e-16]}, "kT = 3 eV": {"value": 7.9e-16, "with_the_methods'_highest_and_lowest_ionisation_energies": [7.9e-16, 8.2e-16]}, "kT = 5 eV": {"value": 5.8e-15, "with_the_methods'_highest_and_lowest_ionisation_energies": [5.8e-15, 5.9e-15]}, "kT = 10 eV": {"value": 3.6e-14, "with_the_methods'_highest_and_lowest_ionisation_energies": [3.6e-14, 3.6e-14]}}, "on_G₀W₀'s_levels": {"G₀W₀_levels_[binding_eV,kinetic_eV,electrons,make-up]": [[9.8, 41.0, 1, "28% Ge 4s, 28% N 2p"], [11.3, 41.4, 1, "76% N 2p"], [12.2, 45.2, 1, "69% N 2p"], [14.4, 74.6, 2, "73% F 2p, 21% N 2p"], [14.6, 86.0, 3, "99% F 2p"], [14.9, 84.7, 1, "99% F 2p"], [15.2, 74.2, 1, "88% F 2p"], [15.7, 74.3, 2, "85% F 2p"], [16.0, 60.3, 2, "56% F 2p, 26% N 2p"], [16.2, 77.1, 1, "85% F 2p"], [17.8, 37.6, 2, "62% N 2p, 29% H 1s"], [19.0, 47.6, 2, "42% F 2p, 29% Ge 4s"], [27.7, 49.5, 2, "60% N 2s, 26% H 1s"], [35.9, 104.3, 3, "89% F 2s"], [36.4, 101.0, 1, "87% F 2s"], [392.9, 601.4, 2, "100% N 1s", "DFT's"], [673.1, 1012.9, 4, "100% F 1s", "DFT's"]], "BEB_cross_section_Å²": {"10 eV": 0.0127, "12 eV": 0.163, "15 eV": 0.593, "20 eV": 2.03, "30 eV": 4.51, "50 eV": 6.91, "70 eV": 7.72, "100 eV": 7.89, "200 eV": 6.76, "500 eV": 4.23, "1000 eV": 2.63}, "its_peak": {"eV": 92, "Å²": 7.91}, "BEB_rate_coefficient_for_Maxwellian_electrons_m³_per_s": {"kT = 2 eV": 1.1e-16, "kT = 3 eV": 9.8e-16, "kT = 5 eV": 7.4e-15, "kT = 10 eV": 4.4e-14}, "agreement": "Its first level, at 9.78 eV, is 1% above ωB97M-V's vertical ionisation energy. Its peak is 16% above that on Hartree–Fock's levels, and its rate at kT = 3 eV is 24% above theirs."}, "in_ωB97M-V": {"dipole_moment_D": 3.87, "mean_polarisability_Å³": 6.28}, "atoms_in_ωB97X-D3(BJ)_Å": "Ge 0.000 0.000 0.000; F 1.190 -1.010 0.769; F 0.826 1.463 -0.452; N -1.161 0.486 1.330; H -1.621 -0.288 1.794; H -1.848 1.179 1.056", "run_times": ["ωB97X-D3(BJ) relaxations of a neutral species, with its vibrations, and its single points in four functionals and with spin–orbit coupling, and its ions at that structure, its Hartree–Fock orbitals and its dipole in small fields, in PySCF (6 atoms): 472 s on 4 vCPUs (AMD EPYC).", "ωB97X-D3(BJ) single points of a neutral and its cation, with the neutral's Hartree–Fock orbitals and G0W0 levels, in PySCF (6 atoms): 58 s on 4 vCPUs (Intel Xeon)."]}